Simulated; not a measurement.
{"formula": "C32H32N2O2", "space_group": "P-1", "property": "relaxed structure and formation energy", "method": {"name": "r²SCAN+rVV10", "program": "dft", "known_error": "On molecular and organic crystals with hydrogen in our tests, none with a Hubbard U, it put 14 formation energies 0.1 eV per atom below their measured enthalpies, and made volumes 5% too small, on average. Its competing phases and elements may have used any of our builds. Put on one zero, their energies agreed within 0.13 meV per atom in nine of ten, but about one magnetic run in fifty ended in another state."}, "notes": ["The hull is built from a list of measured and predicted phases of these elements, in the same method. Most of those were relaxed by a learned potential and then loosely by DFT, which in a few left the potential's cell as it was.", "The formation energy leaves out zero-point energy, which matters with so much hydrogen.", "The cohesive energy is relative to free atoms, and not to free molecules.", "An organic compound can lie far above the hull and still keep, since its bonds change only over high barriers.", "The groups are judged by their atoms' distances, and leave out bonds to metals.", "A label such as C1 counts that element's sites, in the structure's order.", "The formation energy is relative to graphite, H₂ molecules, O₂ molecules and N₂ molecules.", "Our list of phases has no other structure of this formula, so none was compared."], "caution": "Some of these results are doubtful; see the notes after them.", "structure": {"cell": {"a": 7.47, "b": 8.405, "c": 10.488, "alpha": 96.59, "beta": 110.34, "gamma": 82.59}, "sites": [["C", "2i", 0.035, 0.1319, 0.4414], ["C", "2i", 0.0637, 0.2685, 0.3768], ["C", "2i", 0.0302, 0.7356, 0.7664], ["C", "2i", 0.0725, 0.9914, 0.6389], ["C", "2i", 0.1078, 0.1194, 0.5824], ["C", "2i", 0.1634, 0.5653, 0.2616], ["C", "2i", 0.1678, 0.3934, 0.4457], ["C", "2i", 0.2188, 0.6993, 0.2254], ["C", "2i", 0.2137, 0.532, 0.3988], ["C", "2i", 0.3051, 0.1837, 0.0039], ["C", "2i", 0.3142, 0.9806, 0.1606], ["C", "2i", 0.3252, 0.807, 0.327], ["C", "2i", 0.3246, 0.6413, 0.4984], ["C", "2i", 0.3671, 0.3426, 0.9859], ["C", "2i", 0.3807, 0.1397, 0.1518], ["C", "2i", 0.3797, 0.776, 0.4644], ["H", "2i", 0.0804, 0.4854, 0.1805], ["H", "2i", 0.1793, 0.719, 0.1186], ["H", "2i", 0.1483, 0.1882, 0.9665], ["H", "2i", 0.1572, 0.9862, 0.12], ["H", "2i", 0.1292, 0.9873, 0.7487], ["H", "2i", 0.1913, 0.2104, 0.6505], ["H", "2i", 0.2301, 0.3871, 0.5554], ["H", "2i", 0.3129, 0.3707, 0.879], ["H", "2i", 0.3549, 0.0865, 0.9414], ["H", "2i", 0.3696, 0.8843, 0.1009], ["H", "2i", 0.3131, 0.4422, 0.0434], ["H", "2i", 0.3292, 0.2335, 0.2158], ["H", "2i", 0.3677, 0.6177, 0.6052], ["H", "2i", 0.4623, 0.8603, 0.5417], ["H", "2i", 0.5232, 0.3402, 1.0218], ["H", "2i", 0.5378, 0.1327, 0.1913], ["O", "2i", 0.3794, 0.943, 0.3006], ["N", "2i", 0.1104, 0.7453, 0.8832]], "relaxed_in": "r²SCAN+rVV10", "before_relaxation": {"source": "a measured one from the Crystallography Open Database", "space_group": "P-1", "cell": {"a": 7.694, "b": 8.914, "c": 9.926, "alpha": 96.94, "beta": 102.31, "gamma": 91.53}, "sites": [["C", "2i", 0.0287, 0.1349, 0.4445], ["C", "2i", 0.0558, 0.2745, 0.3836], ["C", "2i", 0.0564, 0.7202, 0.7505], ["C", "2i", 0.1043, 0.9734, 0.6221], ["C", "2i", 0.1329, 0.104, 0.5685], ["C", "2i", 0.1523, 0.5701, 0.2638], ["C", "2i", 0.172, 0.3911, 0.4447], ["C", "2i", 0.2018, 0.7045, 0.2252], ["C", "2i", 0.2164, 0.5314, 0.3965], ["C", "2i", 0.2913, 0.1836, 0.0028], ["C", "2i", 0.2957, 0.9861, 0.158], ["C", "2i", 0.3197, 0.8071, 0.3196], ["C", "2i", 0.337, 0.6367, 0.4888], ["C", "2i", 0.3607, 0.3345, 0.9791], ["C", "2i", 0.3708, 0.1379, 0.144], ["C", "2i", 0.387, 0.7716, 0.4514], ["H", "2i", 0.0732, 0.5025, 0.1993], ["H", "2i", 0.1564, 0.7269, 0.1357], ["H", "2i", 0.1631, 0.1854, 0.992], ["H", "2i", 0.1678, 0.9891, 0.1487], ["H", "2i", 0.1768, 0.9566, 0.7061], ["H", "2i", 0.2242, 0.1732, 0.6166], ["H", "2i", 0.2348, 0.3796, 0.5336], ["H", "2i", 0.297, 0.3594, 0.8912], ["H", "2i", 0.315, 0.1072, 0.9317], ["H", "2i", 0.3183, 0.912, 0.0846], ["H", "2i", 0.3445, 0.4103, 0.0521], ["H", "2i", 0.3455, 0.2123, 0.2162], ["H", "2i", 0.3844, 0.6143, 0.5779], ["H", "2i", 0.4667, 0.8395, 0.5152], ["H", "2i", 0.4852, 0.3306, 0.9789], ["H", "2i", 0.4991, 0.1354, 0.156], ["O", "2i", 0.375, 0.9428, 0.2898], ["N", "2i", 0.1482, 0.7224, 0.8568]]}}, "values": {"formation_energy_eV_per_atom": -0.06, "energy_above_hull_meV_per_atom": 183, "cohesive_energy_eV_per_atom": 5.01, "band_gap_eV": 1.47, "gap_is_direct": false, "least_direct_gap_eV": 1.51, "density_g_per_cm3": 1.3, "volume_Å3_per_atom": 8.98, "magnetic_order": "none", "covalent_groups_of_non_metals_per_formula_unit": {"C32H32N2O2": 1}, "dimensions_of_bonding": 0, "is_polar": false, "nearest_neighbours_Å": {"C–H": 1.08, "C–N": 1.16, "C–O": 1.35, "C–C": 1.37}, "neighbours": {"C1, C2 and C9": "3 C at 1.37 to 1.47 Å", "C3": "1 N at 1.16 Å and 1 C at 1.42 Å (N–C–C 177°)", "C4, C5, C6, C7, C8, C13 and C16": "1 H at 1.08 to 1.09 Å and 2 C at 1.37 to 1.44 Å (C–C–C 120 to 132°)", "C10 and C15": "2 H at 1.10 Å (106 to 107° apart) and 2 C at 1.51 to 1.53 Å (C–C–C 110 to 113°)", "C11": "2 H at 1.09 and 1.10 Å (108° apart), 1 O at 1.44 Å and 1 C at 1.51 Å (O–C–C 109°)", "C12": "1 O at 1.35 Å and 2 C at 1.40 Å", "C14": "3 H at 1.09 Å and 1 C at 1.52 Å", "H1, H2, H3, H4, H5, H6, H7, H8, H9, H10, H11, H12, H13, H14, H15 and H16": "1 C at 1.08 to 1.10 Å", "O": "2 C at 1.35 and 1.44 Å (117° apart)", "N": "1 C at 1.16 Å"}, "lowest_mixture_of_other_formulas": [{"formula": "CH4", "space_group": "I-43m", "share_of_atoms": 0.404, "formation_energy_eV_per_atom": -0.258, "structure_is_from": "the Materials Project"}, {"formula": "C", "share_of_atoms": 0.39}, {"formula": "NH3·H2O", "space_group": "Pbca", "share_of_atoms": 0.206, "formation_energy_eV_per_atom": -0.675}], "energy_above_that_mixture_meV_per_atom": 183}, "measured": ["Measured at an unlisted temperature: a = 7.694 Å, b = 8.914 Å, c = 9.926 Å, α = 96.94°, β = 102.31° and γ = 91.53° (Journal of the American Chemical Society, 2010; COD 4103140). The relaxed volume is 7.4% smaller. In the measured cell, the relaxed fractional coordinates put the farthest atom 0.66 Å from its measured place. One C atom's nearest N in the measured crystal lies at 1.14 Å, and in the relaxed one those two lie 1.16 Å apart. Either the calculation or the measurement may be at fault, since published coordinates are often much less sure than the cell."], "notes_on_the_results": {"notes": ["DFT reaches this structure both by itself and after a learned potential has taken the relaxation's first steps. No distortion of lower symmetry was looked for, except any that an order of spins or orbitals brings, so the crystal may be unstable against one.", "The crystal's relaxation moved far from the starting structure.", "Its volume ends 7% smaller than in the measured structure from which it began. The calculation leaves out thermal and zero-point expansion.", "The strongest bonds, judged by their lengths, form separate C₃₂H₃₂O₂N₂ groups, and the shortest contact between those is H–H at 2.29 Å. Between atoms other than H it is C–C at 3.29 Å.", "No moments survive from a start with parallel spins.", "The band gap is indirect, from the zone-boundary point k = (0, 0.5, 0) to the zone-boundary point k = (0.5, 0.5, −0.5). The least direct gap lies at the zone-boundary point k = (0, 0.5, 0). Here k is in the reciprocal axes of the conventional cell.", "In our tests on crystals of molecules, so narrow a gap in r²SCAN+rVV10 was typically 25 to 40% narrower than HSE06's, which may itself be too narrow."]}, "run_times": {"relaxation_and_ground_state": ["The learned potential PET-MAD, first guess at the structure, which DFT may not use (68 atoms): 67 s on 4 vCPUs (AMD EPYC).", "r²SCAN+rVV10 single point, 2 runs (68 atoms, 18 k-points, spin-polarised): 16 to 19 s each on 16 vCPUs (AMD EPYC).", "r²SCAN+rVV10 relaxation, 5 runs (68 atoms): from 9 s (12 k-points, 2 steps) to 44 s (18 k-points, 16 steps) on 16 vCPUs (AMD EPYC), summing to 2.2 min.", "r²SCAN+rVV10 single point with band energies, 2 runs (68 atoms, 18 k-points): 14 s (bands at 36 k-points) and 22 s (bands at 78 k-points) on 16 vCPUs (AMD EPYC).", "Together these used 59 vCPU-minutes."]}}